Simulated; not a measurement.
{"material": "amorphous Ti₀.₆Si₀.₄O₂ on monolayer MoSe₂", "family": "amorphous insulators on monolayer channels", "design": {"channel": "MoSe2", "host": "Ti", "guest": "Si", "share": 0.4, "nitrogen": 0}, "what": "one periodic stack of amorphous Ti₀.₆Si₀.₄O₂ and monolayer MoSe₂, with two interfaces", "formula": "Mo12Ti26H8O90Se24Si17", "method": "A stack is periodic, with one perfect trigonal prismatic sheet of 12 formula units between the two faces of a film of the insulator. The film was melted and quenched alone by the learned potential PET-MAD, with every mass set to 25 u, and four hydrogens on each face, which extra anions balance (two H₂O in an oxide). Restraints kept it within 21 Å, the anions apart, and each hydrogen on an anion near its face. That potential, with D3's dispersion, laid the sheet on the film and set the stack's height. Then r²SCAN+rVV10 relaxed its atoms for up to about eight steps at Γ, and r²SCAN at one other k-point lined up the sheet and the film's middle by the potentials at their atoms. The insulator's edges are medians over 6 cells of the glass alone, which PET-MAD quenched and r²SCAN relaxed. They are from PBE0 with 1/ε∞ of exact exchange, in one snapshot of PET-MAD's zero-point and 300 K vibrations. The sheet is cut from the 2H crystal, as r²SCAN+rVV10 relaxes that. Its edges are the free sheet's in HSE06, each moved as spin–orbit coupling moves r²SCAN's. The code is our DFT code, but for the crystal, the spin–orbit shifts and the glass's ε∞, which are VASP's.", "check_against_measurements": {"summary": "This method failed its check, against 20 barriers for holes by photoemission on MoS₂ and WS₂ of one or more layers. A change of insulator was 1.31 eV off (root mean square), where 0.5 was allowed and predicting no change gives 1.28. The values were 1.0 eV off, and the worst, one each of TiO₂ and ZnO, 2.5 eV. Three changes of channel on silica were 0.95 eV off, against 0.57. Six conduction edges by internal photoemission were from 0.4 eV too low to 1.4 eV too high. These figures are from before hydrogen was tethered to the anions in the melt. The channel's gap, which the barrier for electrons subtracts, is unchecked, as are the density, the permittivity and the bonds.", "properties": {}}, "caveats": ["The barriers rest on the dipoles of the film's faces, which the potential and the assumed amount of hydrogen set, and the standard errors leave that out. The potential feels no long-range field, and nothing keeps a film unpolarised. So a stack's barriers are for the film's middle, between faces whose own can differ by 2 eV. An insulator that is grown on a sheet may meet it quite differently, and its screening of the sheet's gap isn't included.", "A stack has a gap if r²SCAN gives it over 0.3 eV at its one k-point. The others are averaged in, and the mean is unsound if they are the majority.", "By our own rule, a cell is partly crystallised if its cations' strongest Bragg peak is over half a perfect crystal's. Glassy ones have 0.15 to 0.4 of it, and some lie between.", "The hybrid's gaps of these glasses can miss those of real films by about 2 eV either way. Silica's is 9.9 eV against a measured 8.9 (Afanas'ev and Stesmans, 2000).", "The quick quench leaves defects in some films, such as molecules of water, or silicon with under four anions."], "this_stack": {"electron_barrier_ev": 0.685, "hole_barrier_ev": 3.635, "r2scan_gap_at_one_k_point_ev": 1.37}, "mean_of_all_stacks": {"electron_barrier_ev": 0.652, "hole_barrier_ev": 3.668, "percent_with_a_gap": 93.75}, "partly_crystallised": false, "strongest_bragg_peak_of_the_cations": 0.219, "closest_pair_across_without_hydrogen": {"atoms": "Se–O", "angstrom": 3.06}, "hydrogens_on_no_anion": 0, "oxygens_with_two_or_more_hydrogens": 0, "silicons_with_under_four_anions": 0, "quench_ps": 14.4, "structure_from_learned_potential": {"lattice_angstrom": [[11.46, 0.0, 0.0], [-5.73, 9.924, 0.0], [0.0, 0.0, 27.811]], "sites_fractional": [["Mo", 0.1771, 0.6909, 0.0483], ["Se", 0.8416, 0.3569, 0.9901], ["Se", 0.8448, 0.3579, 0.1085], ["Mo", 0.3441, 0.0236, 0.0484], ["Se", 0.01, 0.6896, 0.9888], ["Se", 0.0113, 0.6916, 0.1079], ["Mo", 0.1773, 0.1906, 0.048], ["Se", 0.8456, 0.8586, 0.9876], ["Se", 0.843, 0.8565, 0.1067], ["Mo", 0.3438, 0.5237, 0.0474], ["Se", 0.0111, 0.1916, 0.9886], ["Se", 0.0101, 0.1908, 0.1072], ["Mo", 0.5106, 0.8583, 0.0471], ["Se", 0.1767, 0.5244, 0.9887], ["Se", 0.1784, 0.5245, 0.1076], ["Mo", 0.5107, 0.3575, 0.0484], ["Se", 0.1782, 0.0241, 0.9885], ["Se", 0.1768, 0.0235, 0.1075], ["Mo", 0.6782, 0.6904, 0.0467], ["Se", 0.3443, 0.3564, 0.9884], ["Se", 0.3434, 0.3583, 0.1074], ["Mo", 0.8442, 0.0242, 0.0477], ["Se", 0.5103, 0.6906, 0.9875], ["Se", 0.5121, 0.6921, 0.105], ["Mo", 0.6773, 0.1908, 0.0491], ["Se", 0.3427, 0.8574, 0.9883], ["Se", 0.3449, 0.8571, 0.1076], ["Mo", 0.8438, 0.524, 0.0489], ["Se", 0.5116, 0.1913, 0.9896], ["Se", 0.5099, 0.1904, 0.1081], ["Mo", 0.0108, 0.8568, 0.0479], ["Se", 0.6775, 0.5219, 0.9883], ["Se", 0.6766, 0.5253, 0.1076], ["Mo", 0.0102, 0.3579, 0.0483], ["Se", 0.6783, 0.0261, 0.9883], ["Se", 0.6772, 0.0226, 0.1075], ["O", 0.466, 0.1371, 0.4996], ["O", 0.1816, 0.4929, 0.7433], ["O", 0.1954, 0.9925, 0.5307], ["O", 0.4069, 0.6458, 0.545], ["O", 0.6883, 0.2377, 0.5485], ["Si", 0.1234, 0.7346, 0.773], ["O", 0.1448, 0.1019, 0.6341], ["O", 0.6492, 0.2699, 0.3875], ["O", 0.604, 0.3338, 0.6181], ["O", 0.6972, 0.0514, 0.3509], ["Ti", 0.5611, 0.4677, 0.6176], ["Si", 0.2336, 0.428, 0.7027], ["Si", 0.1338, 0.7067, 0.2587], ["Ti", 0.2034, 0.283, 0.6208], ["Ti", 0.6457, 0.4502, 0.7311], ["O", 0.9943, 0.5814, 0.7735], ["O", 0.3984, 0.0322, 0.8854], ["Si", 0.115, 0.1755, 0.4378], ["O", 0.9799, 0.0333, 0.2075], ["O", 0.3762, 0.3573, 0.6065], ["O", 0.7035, 0.8413, 0.549], ["O", 0.1615, 0.8037, 0.721], ["Ti", 0.5283, 0.135, 0.7344], ["O", 0.2067, 0.6928, 0.482], ["O", 0.8952, 0.0904, 0.6484], ["O", 0.2854, 0.9272, 0.4394], ["Ti", 0.5033, 0.946, 0.6368], ["Si", 0.0243, 0.3467, 0.8453], ["Ti", 0.5396, 0.797, 0.5221], ["O", 0.6286, 0.9078, 0.6574], ["Ti", 0.499, 0.7013, 0.4084], ["Ti", 0.1099, 0.9589, 0.5873], ["Ti", 0.0175, 0.613, 0.368], ["O", 0.8114, 0.4702, 0.7003], ["O", 0.7175, 0.398, 0.7831], ["O", 0.1132, 0.2522, 0.5643], ["O", 0.3006, 0.2625, 0.3371], ["O", 0.104, 0.7107, 0.3158], ["O", 0.2428, 0.6574, 0.2517], ["Ti", 0.6259, 0.7264, 0.6659], ["Ti", 0.9083, 0.0801, 0.806], ["O", 0.7049, 0.1701, 0.7366], ["Ti", 0.3987, 0.6581, 0.2609], ["Si", 0.1074, 0.9815, 0.8017], ["O", 0.7765, 0.8252, 0.6277], ["O", 0.2339, 0.0811, 0.8351], ["O", 0.0954, 0.8345, 0.8054], ["O", 0.9618, 0.9848, 0.5632], ["O", 0.2243, 0.4658, 0.6457], ["Ti", 0.4289, 0.4384, 0.3473], ["Si", 0.708, 0.2817, 0.6037], ["O", 0.9389, 0.3532, 0.6938], ["O", 0.0683, 0.43, 0.4816], ["Ti", 0.5891, 0.0872, 0.5138], ["O", 0.9027, 0.2829, 0.4095], ["O", 0.5838, 0.5276, 0.7752], ["O", 0.8441, 0.4977, 0.3525], ["Ti", 0.0379, 0.0547, 0.6955], ["O", 0.4511, 0.8887, 0.4944], ["O", 0.2539, 0.1811, 0.453], ["Ti", 0.8791, 0.6289, 0.468], ["O", 0.3607, 0.7777, 0.6269], ["O", 0.4814, 0.279, 0.8569], ["O", 0.44, 0.6126, 0.2034], ["O", 0.4441, 0.086, 0.792], ["Si", 0.0965, 0.5631, 0.512], ["Ti", 0.2979, 0.0618, 0.4782], ["O", 0.586, 0.7315, 0.7301], ["O", 0.4168, 0.5204, 0.4006], ["Ti", 0.728, 0.1701, 0.3999], ["O", 0.4078, 0.5379, 0.3007], ["Si", 0.9645, 0.0236, 0.2656], ["O", 0.86, 0.406, 0.6106], ["O", 0.4027, 0.6066, 0.7983], ["O", 0.9882, 0.8837, 0.6839], ["O", 0.7312, 0.5008, 0.4349], ["Si", 0.2505, 0.5782, 0.7932], ["Si", 0.3278, 0.8171, 0.4547], ["O", 0.3818, 0.7669, 0.4098], ["O", 0.9973, 0.7027, 0.4181], ["O", 0.1641, 0.4865, 0.838], ["O", 0.9567, 0.567, 0.5103], ["O", 0.0987, 0.5211, 0.3906], ["O", 0.642, 0.5594, 0.6761], ["O", 0.0084, 0.1278, 0.4816], ["O", 0.0432, 0.2166, 0.8418], ["O", 0.2116, 0.913, 0.6274], ["O", 0.9735, 0.7801, 0.5955], ["O", 0.4888, 0.6262, 0.6285], ["O", 0.7451, 0.017, 0.8324], ["O", 0.9138, 0.3122, 0.8028], ["Ti", 0.8272, 0.1647, 0.6916], ["O", 0.6791, 0.5829, 0.5744], ["Si", 0.7013, 0.4299, 0.3821], ["O", 0.155, 0.5655, 0.5651], ["O", 0.248, 0.7177, 0.7929], ["O", 0.1302, 0.0552, 0.7495], ["O", 0.155, 0.2673, 0.6925], ["Si", 0.0554, 0.392, 0.425], ["Ti", 0.1285, 0.1296, 0.3335], ["O", 0.9997, 0.5922, 0.2303], ["Ti", 0.3096, 0.6162, 0.6006], ["Si", 0.3906, 0.1221, 0.8413], ["O", 0.5916, 0.4488, 0.3515], ["O", 0.0721, 0.9848, 0.2908], ["Ti", 0.0808, 0.7903, 0.6637], ["Si", 0.9201, 0.4685, 0.6621], ["O", 0.5178, 0.284, 0.7164], ["Ti", 0.7617, 0.9781, 0.5994], ["O", 0.5227, 0.8271, 0.2797], ["O", 0.1454, 0.3206, 0.4171], ["O", 0.962, 0.96, 0.8195], ["O", 0.6945, 0.1585, 0.6387], ["O", 0.0539, 0.0725, 0.3924], ["Si", 0.493, 0.5903, 0.757], ["Ti", 0.8662, 0.408, 0.7614], ["Si", 0.9838, 0.1258, 0.5387], ["O", 0.8435, 0.1166, 0.5535], ["O", 0.9632, 0.3591, 0.8963], ["O", 0.0215, 0.1675, 0.2952], ["O", 0.9055, 0.0925, 0.7376], ["Ti", 0.6707, 0.9047, 0.3176], ["O", 0.4528, 0.0105, 0.688], ["O", 0.5802, 0.9665, 0.5705], ["O", 0.0457, 0.6137, 0.6557], ["O", 0.6748, 0.0958, 0.459], ["O", 0.8088, 0.9251, 0.2783], ["O", 0.3872, 0.4786, 0.7184], ["O", 0.5775, 0.7463, 0.4655], ["O", 0.1861, 0.8559, 0.2365], ["Ti", 0.8143, 0.7576, 0.5651], ["O", 0.6293, 0.7779, 0.3628], ["O", 0.8514, 0.7459, 0.5017], ["H", 0.5033, 0.5814, 0.2005], ["H", 0.0694, 0.0648, 0.1955], ["H", 0.9249, 0.6078, 0.2302], ["H", 0.1596, 0.9095, 0.2559], ["H", 0.5275, 0.3483, 0.8331], ["H", 0.026, 0.4335, 0.9158], ["H", 0.6832, 0.048, 0.8246], ["H", 0.4689, 0.0828, 0.9082]]}, "structure_after_r2scan": {"lattice_angstrom": [[11.46, 0.0, 0.0], [-5.73, 9.924, 0.0], [0.0, 0.0, 27.811]], "sites_fractional": [["Mo", 0.1331, 0.7474, 0.043], ["Se", 0.8, 0.4142, 0.9836], ["Se", 0.8, 0.4136, 0.1031], ["Mo", 0.2998, 0.0798, 0.0428], ["Se", 0.9661, 0.747, 0.9833], ["Se", 0.967, 0.7473, 0.103], ["Mo", 0.1339, 0.2475, 0.0431], ["Se", 0.8004, 0.9142, 0.9831], ["Se", 0.799, 0.9129, 0.1029], ["Mo", 0.3004, 0.5806, 0.0425], ["Se", 0.9669, 0.2464, 0.9839], ["Se", 0.9669, 0.2469, 0.1032], ["Mo", 0.4662, 0.9143, 0.0422], ["Se", 0.1326, 0.5802, 0.9834], ["Se", 0.1342, 0.5808, 0.1027], ["Mo", 0.4661, 0.4139, 0.0428], ["Se", 0.1328, 0.0803, 0.9832], ["Se", 0.134, 0.0805, 0.1025], ["Mo", 0.6331, 0.7478, 0.0426], ["Se", 0.2996, 0.4134, 0.9829], ["Se", 0.3003, 0.4148, 0.1027], ["Mo", 0.8003, 0.08, 0.0433], ["Se", 0.4667, 0.7475, 0.9825], ["Se", 0.4661, 0.749, 0.1018], ["Mo", 0.6339, 0.2474, 0.0431], ["Se", 0.2984, 0.9131, 0.9828], ["Se", 0.3004, 0.9137, 0.1026], ["Mo", 0.8001, 0.5805, 0.0433], ["Se", 0.4668, 0.2472, 0.9834], ["Se", 0.4664, 0.247, 0.1025], ["Mo", 0.9661, 0.9135, 0.0431], ["Se", 0.6336, 0.5806, 0.9832], ["Se", 0.6328, 0.5808, 0.1024], ["Mo", 0.9663, 0.4133, 0.0433], ["Se", 0.6351, 0.0813, 0.9831], ["Se", 0.6326, 0.0798, 0.1026], ["O", 0.4813, 0.1232, 0.5033], ["O", 0.1942, 0.4831, 0.7443], ["O", 0.2104, 0.9768, 0.5364], ["O", 0.4159, 0.6257, 0.5452], ["O", 0.7108, 0.2216, 0.5478], ["Si", 0.1201, 0.7074, 0.7784], ["O", 0.1579, 0.0857, 0.6386], ["O", 0.6582, 0.2549, 0.3916], ["O", 0.6192, 0.3091, 0.6176], ["O", 0.7082, 0.0416, 0.3514], ["Ti", 0.5767, 0.4423, 0.6182], ["Si", 0.2448, 0.414, 0.7049], ["Si", 0.1471, 0.6839, 0.2596], ["Ti", 0.2174, 0.2662, 0.624], ["Ti", 0.6545, 0.4345, 0.7323], ["O", 0.993, 0.5525, 0.7765], ["O", 0.4703, 0.0766, 0.8783], ["Si", 0.1307, 0.1565, 0.4401], ["O", 0.9811, 0.0419, 0.2105], ["O", 0.3904, 0.3389, 0.6097], ["O", 0.7155, 0.823, 0.5506], ["O", 0.1686, 0.7791, 0.7267], ["Ti", 0.5401, 0.1244, 0.7323], ["O", 0.2177, 0.6754, 0.4841], ["O", 0.909, 0.0692, 0.6516], ["O", 0.2951, 0.9127, 0.4438], ["Ti", 0.5197, 0.9313, 0.636], ["Si", 0.0215, 0.3342, 0.8484], ["Ti", 0.5506, 0.7777, 0.5235], ["O", 0.6415, 0.8895, 0.6572], ["Ti", 0.5069, 0.6869, 0.4088], ["Ti", 0.1206, 0.9403, 0.5922], ["Ti", 0.0319, 0.5939, 0.3695], ["O", 0.8193, 0.4474, 0.7016], ["O", 0.7174, 0.3699, 0.7841], ["O", 0.1284, 0.2343, 0.5671], ["O", 0.3169, 0.2559, 0.3369], ["O", 0.119, 0.6893, 0.3171], ["O", 0.2598, 0.639, 0.2525], ["Ti", 0.6353, 0.7062, 0.6661], ["Ti", 0.9091, 0.072, 0.8125], ["O", 0.7197, 0.1637, 0.7352], ["Ti", 0.4228, 0.6514, 0.2571], ["Si", 0.1093, 0.9593, 0.8054], ["O", 0.7887, 0.8059, 0.6292], ["O", 0.2389, 0.0451, 0.8395], ["O", 0.0802, 0.8044, 0.8076], ["O", 0.9733, 0.9677, 0.5669], ["O", 0.2367, 0.449, 0.6475], ["Ti", 0.4474, 0.4314, 0.345], ["Si", 0.7278, 0.2616, 0.6034], ["O", 0.9543, 0.3362, 0.695], ["O", 0.0841, 0.4121, 0.4839], ["Ti", 0.6033, 0.0697, 0.5146], ["O", 0.9127, 0.2663, 0.4132], ["O", 0.6017, 0.5214, 0.775], ["O", 0.8577, 0.4777, 0.3553], ["Ti", 0.0487, 0.0379, 0.6995], ["O", 0.4605, 0.8706, 0.4975], ["O", 0.2709, 0.1691, 0.4581], ["Ti", 0.8947, 0.6147, 0.4692], ["O", 0.3738, 0.7644, 0.6258], ["O", 0.45, 0.2778, 0.8348], ["O", 0.4776, 0.6293, 0.1989], ["O", 0.4451, 0.067, 0.7871], ["Si", 0.108, 0.5446, 0.5138], ["Ti", 0.3119, 0.0475, 0.4832], ["O", 0.5955, 0.7172, 0.7298], ["O", 0.4229, 0.5073, 0.3979], ["Ti", 0.7383, 0.1552, 0.4016], ["O", 0.4369, 0.5316, 0.2965], ["Si", 0.9774, 0.0225, 0.2679], ["O", 0.8762, 0.39, 0.612], ["O", 0.4141, 0.5967, 0.7995], ["O", 0.9968, 0.8652, 0.6871], ["O", 0.7444, 0.4881, 0.4372], ["Si", 0.2577, 0.5578, 0.7965], ["Si", 0.3379, 0.8017, 0.4574], ["O", 0.3929, 0.7563, 0.4114], ["O", 0.0129, 0.6856, 0.4195], ["O", 0.1751, 0.4511, 0.8385], ["O", 0.9671, 0.5465, 0.5113], ["O", 0.1127, 0.502, 0.3928], ["O", 0.6521, 0.5389, 0.6756], ["O", 0.0229, 0.1074, 0.4838], ["O", 0.0122, 0.1917, 0.8606], ["O", 0.2211, 0.8951, 0.6332], ["O", 0.9843, 0.7619, 0.5981], ["O", 0.4973, 0.6121, 0.629], ["O", 0.7357, 0.9877, 0.8282], ["O", 0.9286, 0.2831, 0.7993], ["Ti", 0.845, 0.1468, 0.6951], ["O", 0.6908, 0.5628, 0.5753], ["Si", 0.7149, 0.4158, 0.3846], ["O", 0.1651, 0.548, 0.5672], ["O", 0.2415, 0.6898, 0.8017], ["O", 0.1406, 0.0356, 0.7531], ["O", 0.1664, 0.2523, 0.6956], ["Si", 0.0676, 0.3728, 0.4273], ["Ti", 0.1449, 0.1205, 0.3354], ["O", 0.0139, 0.5659, 0.2326], ["Ti", 0.3223, 0.6003, 0.6017], ["Si", 0.4017, 0.1186, 0.8353], ["O", 0.6083, 0.4388, 0.3535], ["O", 0.0902, 0.9848, 0.2892], ["Ti", 0.0908, 0.7724, 0.6694], ["Si", 0.9328, 0.4499, 0.6642], ["O", 0.526, 0.2714, 0.7143], ["Ti", 0.778, 0.9611, 0.6011], ["O", 0.5368, 0.818, 0.2808], ["O", 0.1546, 0.2984, 0.4183], ["O", 0.9725, 0.9571, 0.8228], ["O", 0.7145, 0.1385, 0.638], ["O", 0.0767, 0.0528, 0.3949], ["Si", 0.5041, 0.5782, 0.7584], ["Ti", 0.8665, 0.3793, 0.7622], ["Si", 0.9995, 0.1085, 0.5409], ["O", 0.8595, 0.1006, 0.5556], ["O", 0.9502, 0.3872, 0.8856], ["O", 0.0327, 0.16, 0.3016], ["O", 0.9193, 0.0782, 0.7411], ["Ti", 0.6825, 0.8931, 0.3193], ["O", 0.4694, 0.0007, 0.6855], ["O", 0.5958, 0.9516, 0.5707], ["O", 0.0566, 0.5968, 0.659], ["O", 0.6822, 0.0698, 0.459], ["O", 0.8249, 0.9158, 0.283], ["O", 0.3983, 0.4638, 0.7206], ["O", 0.5845, 0.726, 0.4666], ["O", 0.1957, 0.8321, 0.2373], ["Ti", 0.8266, 0.7386, 0.5667], ["O", 0.6404, 0.7661, 0.3648], ["O", 0.8701, 0.7336, 0.5037], ["H", 0.5542, 0.6208, 0.1898], ["H", 0.0658, 0.0876, 0.1937], ["H", 0.9413, 0.5829, 0.2267], ["H", 0.1709, 0.8885, 0.2555], ["H", 0.5446, 0.3428, 0.8326], ["H", 0.0064, 0.4643, 0.9055], ["H", 0.6784, 0.0079, 0.8478], ["H", 0.4751, 0.1163, 0.9093]]}, "definitions": "The barrier for holes is the channel's valence edge less the insulator's, and that for electrons is the insulator's conduction edge less the channel's. By our own rule, the glass's valence edge passes over one filled level for every 20 anions, which in oxides usually puts it 0.2 to 0.7 eV under the highest, and with nitrogen can put it further. Its conduction edge passes over up to as many empty levels that are spread over fewer than ten atoms.", "run_times": ["r²SCAN and HSE06 on the channel in our DFT code, 2 runs (3 to 12 atoms): 10 to 58 s each on 16 vCPUs (AMD EPYC).", "melt, quench and vibrations of the glass with PET-MAD, 6 runs (105 atoms): 3,016 to 3,149 s each on 4 vCPUs (AMD EPYC).", "r²SCAN relaxation of the glass in our DFT code, 6 runs (105 atoms): 225 to 812 s each on 16 vCPUs (AMD EPYC, Intel Xeon).", "levels of the glass in our DFT code, once with HSE06 and twice with dielectric-dependent PBE0, 6 runs (105 atoms): 251 to 456 s each on 16 vCPUs (AMD EPYC, Intel Xeon).", "melt and quench of the film with PET-MAD, 16 runs (141 atoms): 1,020 to 3,281 s each on 4 vCPUs (AMD EPYC, Intel Xeon).", "relaxation of the sheet on the film with PET-MAD and D3, 16 runs (177 atoms): 425 to 999 s each on 4 vCPUs (AMD EPYC).", "r²SCAN+rVV10 relaxation of the stack in our DFT code, 16 runs (177 atoms): 89 to 363 s each on 16 vCPUs (AMD EPYC, Intel Xeon)."]}